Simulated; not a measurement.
{"formula": "CaNb2O4", "space_group": "Pbcm", "property": "barrier to an ion's migration", "of": {"ion": "Ca", "charge": 2, "mechanism": "vacancy", "path": "the easiest"}, "method": {"name": "HSE06 in a supercell, on paths from nudged elastic bands in the learned potential PET-MAD", "program": "The DFT code, with UPET 0.3.1 and ASE 3.30 for the paths", "known_error": "In our tests on 21 barriers of charged defects in insulators, nearly all of them vacancies, HSE06 missed the measured one by 0.16 eV on average and was too low in 17, where r²SCAN missed by 0.13 eV."}, "notes": ["The barrier is the least energy, above the lowest form of one isolated vacancy, at which the hops that were found join into an endless path. The energy to make the vacancy, its binding to other defects, and zero-point motion are left out.", "The supercell has 56 atoms and repeats every 7.7 Å, with the crystal's lattice held. The vacancy is made by removing Ca²⁺, against a uniform background charge, so no polaron goes with it. The lattice is r²SCAN's, and HSE06's own could give another barrier. The potential has no notion of charge, so its own energies may be those of another charge.", "The potential's own values come from structures that the learned potential PET-MAD relaxed and DFT didn't. The potential was trained on r²SCAN, and has no notion of charge.", "HSE06 samples the supercell's whole zone with one special k-point.", "Within one search, any second potential only recalculates the energies, with no atom moved, and its figures aren't given here.", "Fixed settings of the search for hops, unless a run says otherwise: BFGS relaxes the defect's forms to 0.015 eV/Å or for 150 steps, whichever comes first. A band starts with 5 to 9 images between its ends, and has springs of 1 eV/Å² and the improved tangent. FIRE moves it to 0.3 eV/Å or for 25 steps, and then, with its top image climbing and looser limits for the others, to 0.04 eV/Å or for 80 steps. A band that passes a resting place is split there. A top image that hasn't settled is then moved on its own, by BFGS. A hop is given up if its ends relax to other places, if over 0.12 eV/Å is left on its top image, or if an atom jumps over 2.2 Å between images. In a larger cell BFGS relaxes each form and saddle to 0.01 eV/Å or for 110 steps, with a saddle kept from moving along its band. Any band still running 120 minutes into the search is stopped, and so is any relaxation at 180 minutes.", "Fixed settings of DFT's correction of a hop: it takes up to 10 quasi-Newton steps, which start from the potential's force constants and move no atom over 0.2 Å. They end once the next is predicted to change the energy by under 0.02 eV, or 0.06 after the last that is allowed, and that change is added. A saddle whose first forces reach 0.15 eV/Å (rms) is also tested by a step off it, if any step is left. HSE06 takes its own such steps after the semilocal functional's, from that one's geometry and force constants wherever it has settled the cell.", "The remaining notes are on the crystal's structure and ground state.", "The gap in r²SCAN is typically 20 to 30% too narrow, by our tests."], "caution": "Some of these results are doubtful; see the notes after them.", "values": {"barrier_eV": 0.68, "path_crosses_the_crystal": "along c", "hops_calculated_in_DFT": [{"between": "two Ca sites", "length_Å": 4.28, "saddle_above_the_lowest_form_eV": 0.68}, {"between": "two Ca sites", "length_Å": 3.51, "saddle_above_the_lowest_form_eV": 0.87}], "neighbours_of_the_moving_ion": {"at_the_limiting_saddle": "4 O at 2.19 to 2.33 Å, 3 more O at 2.91 to 3.08 Å and 3 Nb at 3.15 to 3.61 Å", "nearest_other_atom_there": "O at 3.15 Å", "nearest_O_there_had_they_not_moved": "2.12 to 2.31 Å", "nearest_O_when_it_is_on_its_lattice_site": "6 at 2.27 to 2.43 Å"}, "by_the_learned_potential_alone": {"barrier_without_size_correction_eV": null, "energies_along_the_limiting_hop_without_size_correction_eV": [0.01, 0.29, 0.62, 0.48, 0.32, 0.4, 0.5, 0.42, 0.31, 0.45, 0.62, 0.29, 0.0], "limiting_hop_bows_by_Å": 0.4}}, "structure": {"cell": {"a": 5.058, "b": 11.898, "c": 5.844}, "sites": [["Ca", "4d", 0.1915, 0.0037, 0.25], ["Nb", "4c", 0.3439, 0.25, 0], ["Nb", "4d", 0.1597, 0.7464, 0.25], ["O", "4d", 0.4861, 0.8565, 0.25], ["O", "4d", 0.4941, 0.6402, 0.25], ["O", "8e", 0.0074, 0.1379, 0.5043]], "relaxed_in": "r²SCAN", "starting_structure": "a measured one from the Crystallography Open Database"}, "ground_state": {"method": "r²SCAN", "program": "dft", "energy_above_hull_meV_per_atom": 0, "magnetic_order": "none"}, "notes_on_the_results": {"notes": ["The barrier isn't corrected for the strain between the defect and its periodic copies, which is often worth 0.1 eV. The potential's correction, from a cell of 224 atoms (15.5 Å), wasn't applied, since its energies, on structures that it relaxed and DFT didn't, shift there against each other by up to 0.46 eV, which is more than strain would explain, so the cell's size may matter more than usual. By a sum over point charges, the charge's interaction with its copies makes the barrier too high by about 3.0 eV divided by the static permittivity, which wasn't calculated.", "In the potential, and before any correction for the cell's size, the limiting hop has a resting place on the way, 0.31 eV below the saddle.", "For comparison, r²SCAN by the DFT code puts the limiting saddle 0.71 eV above the same form of the vacancy, in the same supercell, where HSE06 has 0.68.", "On the vacancy as r²SCAN had relaxed it, HSE06 found forces of 0.27 eV/Å (rms), and took 1 step, which moved atoms by up to 0.02 Å. On the saddle as r²SCAN had relaxed it, HSE06 found forces of 0.27 eV/Å (rms), and took 1 step, which moved atoms by up to 0.03 Å.", "The potential's own barrier has no value, since the top of a hop that may decide the barrier changes from 0.62 to 0.19 eV between supercells of 56 and 224 atoms. Taken as they stand, its energies give 0.62 eV in this supercell.", "The search follows a limited number of forms and hops, and can miss a lower path. Of 3 candidate hops, 2 were followed to a saddle."]}, "run_times": {"this_property": ["HSE06 single point, 9 runs: from 13 s (28 atoms, 8 k-points) to 26 s (55 atoms, 1 k-point, charged cell) on 16 vCPUs, summing to 3.4 min.", "r²SCAN single point, 9 runs: from 9 s (28 atoms, 8 k-points) to 15 s (55 atoms, 1 k-point, charged cell) on 4 vCPUs (AMD EPYC), summing to 1.9 min.", "The learned potential PET-MAD, relaxations and nudged elastic bands for a vacancy's hops (55 atoms, at least 2 paths, minima and saddles relaxed again with 223 atoms): 5.1 min on 16 vCPUs (AMD EPYC).", "The learned potential PET-MAD, finite-difference Hessian to precondition DFT's steps, 3 runs (55 atoms): 29 to 54 s each on 4 vCPUs, summing to 1.9 min.", "Together these used 2.5 vCPU-hours."]}}